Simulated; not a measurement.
{"formula": "Ra4AcIr3O12", "space_group": "C2/m", "property": "relaxed structure and formation energy", "method": {"name": "r²SCAN", "program": "Our DFT code, and our DFT code for spin–orbit coupling, in r²SCAN's locally collinear form", "known_error": "On oxides and halides in our tests, it missed measured formation enthalpies by 0.07 eV per atom and volumes by 1% on average."}, "notes": ["The values with spin–orbit coupling rest on a further run, with no atom moved and the spins started along c. All the others leave it out. In our tests on six compounds, our DFT code and VASP differed by 0.01 eV per atom on average in the coupling's effect on the formation energy.", "The hull is built from a list of measured and predicted phases of these elements, in the same method. Most of those were relaxed by a learned potential and then loosely by DFT, which in a few left the potential's cell as it was.", "In our tests the cohesive energies of 22 transition metals missed by 0.4 eV per atom on average, and a compound carries its elements' errors in proportion.", "A label such as Ra1 counts that element's sites, in the structure's order.", "The formation energy is relative to bcc Ra, fcc Ac, fcc Ir and O₂ molecules.", "Our list of phases has no other structure of this formula, so none was compared.", "Nearly all the compounds of Ra from which the hull is built are copies of like elements' compounds, so a missing competing phase is likelier than usual.", "Radium and actinium have no stable isotopes, so this crystal is radioactive.", "Its two gaps alone don't show whether spin–orbit coupling has inverted the bands.", "The magnetic orders were compared without spin–orbit coupling, which is strong on Ir, and can change which is lowest.", "r²SCAN can choose the wrong magnetic order, or give one to a crystal that really has none."], "caution": "Some of these results are doubtful; see the notes after them.", "values": {"formation_energy_eV_per_atom": -2.118, "energy_above_hull_meV_per_atom": 0, "cohesive_energy_eV_per_atom": 5.36, "band_gap_eV": 0.14, "gap_is_direct": true, "least_direct_gap_eV": 0.14, "density_g_per_cm3": 9.72, "volume_Å3_per_atom": 16.23, "magnetic_order": "antiferromagnetic", "kind_of_order_is_decided_in_this_method": true, "net_moment_μB_per_formula_unit": 0.0, "formation_energy_with_spin_orbit_eV_per_atom": -2.131, "band_gap_with_spin_orbit_eV": 0.22, "dimensions_of_bonding": 3, "is_polar": false, "nearest_neighbours_Å": {"Ir–O": 1.92, "Ac–O": 2.41, "Ra–O": 2.88}, "neighbours": {"Ra1": "12 O at 2.96 to 3.20 Å [RaO₁₂ anticuboctahedron]", "Ra2": "12 O (9 at 2.88 to 3.06 and 3 at 3.53 to 3.58 Å) and 3 Ir (1 at 3.56 and 2 at 3.63 Å) [RaO₁₂ cuboctahedron]", "Ac": "6 O (4 at 2.41 and 2 at 2.42 Å) [AcO₆ octahedron, angles 85 to 95°]", "Ir1": "6 O (2 at 2.03 and 4 at 2.04 Å) and 2 Ir at 2.53 Å [IrO₆ octahedron, angles 85 to 95°]", "Ir2": "6 O at 1.92 to 2.08 Å and 1 Ir at 2.53 Å [IrO₆ octahedron, angles 84 to 93°]", "O1": "1 Ir at 1.92 Å, 1 Ac at 2.42 Å and 4 Ra (2 at 3.06, 1 at 3.20 and 1 at 3.53 Å)", "O2 and O4": "2 Ir at 2.03 to 2.08 Å (76 to 77° apart) and 4 Ra at 2.88 to 3.08 Å", "O3": "1 Ir at 1.95 Å, 1 Ac at 2.41 Å and 4 Ra (3 at 3.00 to 3.12 and 1 at 3.58 Å)"}, "shortest_distances_of_other_pairs_Å": {"Ra–Ac": 3.86}, "lowest_mixture_of_other_formulas": [{"formula": "RaIrO3", "space_group": "P6_3/mmc", "share_of_atoms": 0.5, "formation_energy_eV_per_atom": -1.775, "structure_is_by_analogy": true}, {"formula": "Ra2AcIrO6", "space_group": "C2/m", "share_of_atoms": 0.5, "formation_energy_eV_per_atom": -2.428, "structure_is_by_analogy": true}], "energy_above_that_mixture_meV_per_atom": -16}, "structure": {"cell": {"a": 10.406, "b": 6.101, "c": 10.823, "beta": 109.09}, "sites": [["Ra", "4i", 0.1303, 0, 0.3918], ["Ra", "4i", 0.2778, 0, 0.8347], ["Ac", "2a", 0, 0, 0], ["Ir", "2d", 0, 0.5, 0.5], ["Ir", "4i", 0.4205, 0, 0.2529], ["O", "4i", 0.2335, 0, 0.1442], ["O", "4i", 0.3857, 0, 0.6201], ["O", "8j", 0.038, 0.2693, 0.853], ["O", "8j", 0.1126, 0.2649, 0.622]], "relaxed_in": "r²SCAN", "before_relaxation": {"source": "a guess, made by putting other elements into another crystal's structure, with its cell estimated from like compounds, by learned potentials and a fit to DFT's volumes", "space_group": "C2/m", "cell": {"a": 10.517, "b": 6.04, "c": 10.928, "beta": 110.93}, "sites": [["Ra", "4i", 0.1308, 0, 0.3954], ["Ra", "4i", 0.2756, 0, 0.8352], ["Ac", "2a", 0, 0, 0], ["Ir", "2d", 0, 0.5, 0.5], ["Ir", "4i", 0.4272, 0, 0.2516], ["O", "4i", 0.2395, 0, 0.1251], ["O", "4i", 0.3765, 0, 0.608], ["O", "8j", 0.0219, 0.2684, 0.8484], ["O", "8j", 0.1162, 0.2668, 0.6267]]}}, "notes_on_the_results": {"notes": ["DFT reaches this structure both by itself and after a learned potential has taken the relaxation's first steps. No distortion of lower symmetry was looked for, except any that an order of spins or orbitals brings, so the crystal may be unstable against one.", "Through its 12 O, Ra1 shares faces with 7 Ra, 1 Ac and 6 Ir, and corners with 9 Ra and 3 Ir. Through its 12 O, Ra2 shares faces with 7 Ra, 3 Ac and 4 Ir, and corners with 9 Ra and 3 Ir. Through its 6 O, Ac shares faces with 8 Ra, and corners with 6 Ir. Through its 6 O, Ir1 shares faces with 6 Ra and 2 Ir, and corners with 6 Ra. Through its 6 O, Ir2 shares faces with 7 Ra and 1 Ir, and corners with 3 Ra and 3 Ac.", "The band gap is direct, at a point near k = (0, 0.4, 0.47). The valence bands are as high at a point near k = (0, 0.44, 0), to within 0.01 eV. Here k is in the reciprocal axes of the conventional cell.", "Without a U, the gap in r²SCAN of a compound with moments on an open d shell can be several times too narrow.", "The two runs' gaps are 0.22 eV with the coupling and 0.16 eV without it. The gap with the coupling is given as it stands, so its difference from the ground state's own gap includes the change of PAW data. The spins' common axis was held where it started, and another may be lower in energy.", "With spin–orbit coupling, Ir's spin density can point many ways within each atom, and r²SCAN has no unique form for that. The run with it takes the locally collinear form, which follows the spin's direction at each point. The gap and Ir's spin can depend strongly on that choice, and on the code. The projected form, which is our DFT code's default and takes only the spin along one axis, tends to give narrower gaps, and the multicollinear form wider ones. None is known to be the most accurate. We haven't tested this form's energies or densities of states against another code."]}, "run_times": {"relaxation_and_ground_state": ["The learned potential PET-MAD, first guess at the structure, which DFT may not use (20 atoms): 11 s on 4 vCPUs (Intel Xeon).", "Our DFT code, r²SCAN single point, 3 runs (20 atoms): from 52 s (64 k-points, light settings) to 2.7 min (32 k-points, spin-polarised) on 4 vCPUs (Intel Xeon), summing to 6.0 min.", "Our DFT code, r²SCAN single point, 12 runs (spin-polarised, light settings): from 13 s (20 atoms, 64 k-points) to 2.1 min (80 atoms, 15 k-points) on 16 vCPUs, summing to 9.9 min.", "Our DFT code, r²SCAN relaxation, 9 runs (20 atoms): from 1.9 min (108 k-points, 6 steps) to 11 min (120 k-points, spin-polarised, 10 steps) on 16 vCPUs (Intel Xeon), summing to 52 min.", "Our DFT code, r²SCAN single point with band energies, 2 runs (20 atoms, 108 k-points, spin-polarised): 94 s (bands at 141 k-points) and 2.0 min (bands at 30 k-points) on 16 vCPUs.", "Our DFT code, r²SCAN single point with band energies (20 atoms, 32 k-points, bands at 14 k-points, spin-polarised): 26 s on 16 vCPUs (Intel Xeon).", "Our DFT code, r²SCAN+SOC single point with band energies (20 atoms, 32 k-points, bands at 14 k-points, with a search for the band edges over many further k-points): 67 s on 16 vCPUs (Intel Xeon).", "Together these used 18 vCPU-hours."]}}